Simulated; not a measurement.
{"formula": "CsIF8", "space_group": "P4/nmm", "property": "refractive index and optical absorption", "method": {"name": "r²SCAN by independent particles, moved to HSE06's gap, without excitons, local fields, phonons or spin–orbit coupling", "program": "dft", "known_error": "In our tests on 54 crystals with direct gaps over 1.2 eV, it missed the refractive index measured below the gap by 3% on average, while Abbe numbers were about a quarter too high, and absorption near the edge was often only half the measured."}, "notes": ["If p, d or f levels of I form a band edge, spin–orbit coupling mixes them, which can brighten a weak or forbidden transition, though not one that parity forbids, and can shrink the spread between polarisations.", "The onsets rest on HSE06's gap, which is too narrow in such halides, and leave out excitons, which lower a real edge and so take back part of that error. In our tests on five, that gap lay from 1.5 eV under the measured edge of absorption to 0.3 above it.", "The remaining notes are on the crystal's structure and ground state.", "The gap of a halide in r²SCAN is typically 25 to 35% too narrow, by our tests."], "structure": {"origin_choice": 2, "cell": {"a": 7.861, "c": 5.154}, "sites": [["Cs", "2a", 0.75, 0.25, 0], ["I", "2c", 0.25, 0.25, 0.3854], ["F", "8i", 0.25, 0.0443, 0.583], ["F", "8j", 0.105, 0.105, 0.1817]], "relaxed_in": "r²SCAN", "starting_structure": "a guess, made by putting other elements into another crystal's structure, and relaxing or resizing it with learned potentials"}, "values": {"refractive_index_at_long_wavelengths": 1.51, "electronic_permittivity": 2.29, "refractive_index_at_589_nm": 1.53, "refractive_index_at_589_nm_by_polarisation": {"across c": 1.54, "along c": 1.5}, "birefringence_at_long_wavelengths": 0.035, "birefringence_at_589_nm": 0.038, "abbe_number": 49, "onset_of_direct_absorption_at_1_per_μm_eV": 4.83, "onset_above_band_gap_eV": 0.76, "onset_of_direct_absorption_at_10_per_μm_eV": 5.25, "direct_absorption_at_589_nm_per_μm": 0, "efficiency_of_an_ideal_solar_cell_0.5_μm_thick_by_direct_absorption_percent": 0.0}, "ground_state": {"method": "r²SCAN", "program": "dft", "energy_above_hull_meV_per_atom": 0, "magnetic_order": "none"}, "notes_on_the_results": {"notes": ["Every transition is moved up by 1.50 eV, which makes the least direct gap 4.09 eV, as in HSE06. That is also its band gap, to within 0.02 eV.", "The transition across r²SCAN's least direct gap, at Γ, is forbidden or nearly so: its Kane energy 2|p|²/m is under 0.01 eV. No transition at that point up to 3.0 eV higher has a mean Kane energy of 1 eV.", "Direct absorption that is under 1 per μm, but can still matter in a thick piece, begins at the least direct gap of 4.09 eV.", "Some polarisation reaches 1 per μm at 4.82 eV, and at 5.15 eV all of them do, a spread of 0.33 eV. By axis, it is first reached at 4.82 eV across c and 5.15 eV along c.", "Up to 11 eV, the mean ε₂, smoothed by 0.1 eV, has 5 peaks, of which the lowest in energy and the most prominent are 1.4 at 5.5 eV, 0.45 at 8.2 eV, 1.1 at 9.8 eV and 5.7 at 10.7 eV."]}, "run_times": {"this_property": ["HSE06 single point with band energies (20 atoms, 45 k-points, bands at 6 k-points): 47 s on 16 vCPUs (Intel Xeon).", "r²SCAN single point with independent-particle optics (20 atoms, 48 k-points, 12-point k-mesh for the optics, 148 bands, k·p interpolation between the k-points): 4.4 min on 4 vCPUs (Intel Xeon).", "r²SCAN single point with independent-particle optics (20 atoms, 48 k-points, 1 k-point for the optics, 34 empty bands): 27 s on 4 vCPUs (Intel Xeon).", "Together these used 32 vCPU-minutes."]}}